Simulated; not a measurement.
{"formula": "LaSiBO5", "space_group": "P3_1", "property": "spontaneous polarisation and its reversal", "method": {"name": "r²SCAN, by the Berry phase along a path from a relaxed non-polar structure, at 0 K", "program": "The DFT code, with our own scripts for that structure, the path, the branch and the barrier", "known_error": "In our tests on 22 ferroelectric phases, the polarisation at 0 K was typically 28% from the one measured at finite temperature and usually too high, by half or more in all five with barriers under 5 meV per atom. At worst it was 6.6 times the measured one in SrBi₂Ta₂O₉ and 3.5 times in Sn₂P₂S₆, or 1.9 and 2.3 times other published values, which we took up only after seeing those misses. No measurement tests the barrier or the field."}, "notes": ["The polarisation is the change from the reference, a non-polar structure halfway to the reversed crystal, on the one branch that the Berry phase follows over 6 points of a path from there to the crystal, which are interpolated and not relaxed. It is the charge that this route carries, and one that moves other atoms, or turns whole molecules, can give another size or the opposite sign.", "The reference was relaxed with its symmetry held, and is given with its own axes, origin and order of sites.", "The reference is the top of the path. Another route could be easier.", "The ideal field comes from the path's steepest slope of the energy against the polarisation, with the whole crystal turning over at once. Real crystals switch at far lower fields, by moving the walls between domains, if they don't break down first.", "Of two far references that were found, DFT was given only the one that a learned potential, PET-OMat, chose after relaxing each itself. No value here is the potential's.", "References were sought only in the crystal's primitive cell. An antipolar order that needs a larger cell wasn't tried, and could lie far lower, even below the crystal.", "The remaining notes are on the crystal's structure and ground state.", "The gap in r²SCAN is typically 20 to 30% too narrow, by our tests."], "caution": "Some of these results are doubtful; see the notes after them.", "structure": {"cell": {"a": 6.89, "c": 6.738}, "sites": [["La", "3a", -0.0008, 0.4094, 0], ["Si", "3a", 0.4155, 0.002, 0.1683], ["B", "3a", 0.0122, 0.8989, 0.979], ["O", "3a", 0.0524, 0.0011, 0.7851], ["O", "3a", 0.1348, 0.6068, 0.6611], ["O", "3a", 0.1532, 0.3465, 0.361], ["O", "3a", 0.3324, 0.1414, 0.3136], ["O", "3a", 0.5458, 0.3987, 0.6716]], "relaxed_in": "r²SCAN", "starting_structure": "a calculated one from the Materials Project"}, "values": {"spontaneous_polarisation_μC_per_cm2": 3.4, "switching_barrier_upper_bound_meV_per_atom": 0.7, "polar_well_depth_upper_bound_meV_per_atom": 0.7, "ideal_switching_field_upper_bound_MV_per_cm": 8.1, "its_components_along_the_axes_μC_per_cm2": {"c": 3.4}, "quanta_between_branches_μC_per_cm2": {"c": 39.0}, "shifts_along_the_polarisation_Å": {"La": 0.06, "Si": 0.07, "B": -0.09, "O1": -0.27, "O2": 0.03, "O3": 0.05, "O4": 0.12, "O5": 0.07}, "reference_band_gap_eV": 5.02, "reference_energy_above_the_crystal_meV_per_atom": 0.7, "reference_structure": {"space_group": "P3_121", "cell": {"a": 6.839, "c": 6.797}, "sites": [["La", "3a", 0.398, 0, "1/3"], ["Si", "3b", 0.4166, 0, "5/6"], ["B", "3a", 0.8917, 0, "1/3"], ["O", "3b", 0.9607, 0, "5/6"], ["O", "6c", 0.1371, 0.6043, 0.3308], ["O", "6c", 0.1525, 0.3434, 0.0289]]}}, "ground_state": {"method": "r²SCAN", "program": "dft", "energy_above_hull_meV_per_atom": 0, "magnetic_order": "none"}, "notes_on_the_results": {"notes": ["So low a barrier is near the least that the calculation resolves, and heat or zero-point motion may leave the real crystal non-polar.", "The shifts of the crystal's sites run from the reference to the crystal, and are measured from the mean of the O atoms. The largest shift in any direction is 0.42 Å, of O.", "The path has a gap at every point that was calculated.", "The search went on to far references, which take a large shear, or a shift of over 1.2 Å for some atom or 0.56 Å as a root mean square. Their paths' values are printed only for comparison, since a real crystal may well not switch by so long a route.", "A far one, in space group P3_112, lies 371 meV per atom above the crystal. Its unrelaxed path's barrier is 371 meV per atom, and it carries 3.4 μC/cm²."]}, "run_times": {"this_property": ["r²SCAN relaxation, 2 runs (24 atoms): 10 s (48 k-points, 7 steps) and 22 s (4×4×4 k-mesh, 13 steps) on 16 vCPUs (AMD EPYC).", "r²SCAN single point, 2 runs (24 atoms): 23 s (144 k-points) and 25 s (150 k-points) on 4 vCPUs (AMD EPYC).", "r²SCAN single point with band energies, 2 runs (24 atoms): 10 s (48 k-points, bands at 40 k-points) and 10 s (4×4×4 k-mesh, bands at 34 k-points) on 16 vCPUs (AMD EPYC).", "r²SCAN single point with band energies, 2 runs (24 atoms): 14 s (4×4×4 k-mesh, bands at 3 k-points) and 24 s (48 k-points, bands at 26 k-points) on 4 vCPUs (AMD EPYC).", "r²SCAN single point with Berry-phase polarisation, 16 runs (24 atoms, 4×4×4 k-mesh): 14 to 17 s each on 4 vCPUs (AMD EPYC), summing to 4.1 min.", "The learned potential PET-OMat, screening of polarisation-switching paths (24 atoms, 2 paths): 31 s on 4 vCPUs (AMD EPYC).", "Together these used 38 vCPU-minutes."]}}